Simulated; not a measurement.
{"formula": "Ca2MgAs2", "space_group": "Cmc2_1", "property": "piezoelectric response", "method": {"name": "r²SCAN+rVV10, from the Berry phases and stresses of strained cells, the Born charges and the vibrations at Γ, at 0 K, with the response to a field in r²SCAN", "program": "dft", "known_error": "In our tests of r²SCAN on three crystals like wurtzite, d₃₃ was 2 to 20% from the measured one, and a soft crystal's coefficients, or those whose electrons' and atoms' parts largely cancel, can be much further off."}, "notes": ["The coefficients are the independent ones of one domain, in Voigt's notation, with x along a and y in the plane of a and b. e is for a held strain, and d for a free crystal. Both change sign in the inverted crystal.", "The remaining notes are on the crystal's structure and ground state.", "The gap in r²SCAN+rVV10 is typically 20 to 30% too narrow, by our tests."], "values": {"largest_longitudinal_e_C_per_m2": 0.52, "largest_longitudinal_d_pC_per_N": 14.3, "largest_shear_d_pC_per_N": 20.1, "size_of_hydrostatic_d_pC_per_N": 4.9, "largest_longitudinal_g_mV_m_per_N": 98.8, "largest_thickness_coupling_k2_percent": 3.4, "largest_shear_thickness_coupling_k2_percent": 6.1, "largest_clamped_film_e31f_C_per_m2": 0.69, "largest_harvesting_figure_GPa": 3.4, "e_C_per_m2": {"e15": 0.04, "e24": -0.21, "e31": 0.17, "e32": -0.4, "e33": 0.52}, "d_pC_per_N": {"d15": 0.9, "d24": -6.9, "d31": 0.5, "d32": -9.9, "d33": 14.3}, "elastic_constants_GPa": {"C11": 115, "C12": 32.5, "C13": 30.7, "C22": 88.1, "C23": 32.2, "C33": 57.9, "C44": 30.0, "C55": 41.4, "C66": 39.8}}, "structure": {"cell": {"a": 4.284, "b": 16.198, "c": 7.205}, "sites": [["Ca", "4a", 0, 0.0345, 0], ["Ca", "4a", 0, 0.2013, 0.3364], ["Mg", "4a", 0, 0.4022, 0.157], ["As", "4a", 0, 0.1767, 0.7513], ["As", "4a", 0, 0.4383, 0.7918]], "relaxed_in": "r²SCAN+rVV10", "starting_structure": "a calculated one, made by putting other elements into a structure from the Materials Project or the Crystallography Open Database and relaxing it with the learned potential PET-OMat"}, "ground_state": {"method": "r²SCAN+rVV10", "program": "dft", "energy_above_hull_meV_per_atom": 0, "magnetic_order": "none"}, "notes_on_the_results": {"notes": ["The longitudinal e is largest in size along c, at +0.52 C/m². Of that, +0.05 comes from the electrons with the atoms held, and +0.47 from the atoms' shifts, to which the vibration at 116 cm⁻¹ (50% As and 45% Ca, by kinetic energy) gives +0.57.", "A plate's most nearly longitudinal thickness vibration has a coupling k² of up to 3.4%, with the plate's normal along c. Along it, the static permittivity with the cell held is 15.0, and the stiffness against stretching is 58 GPa. A shear thickness vibration's k² is up to 6.1%, with the normal along (x, y, z) = (0.00, 0.50, 0.86). Its motion is along (x, y, z) = (0.00, 0.75, −0.66), with an e of 0.42 C/m² in size and a stiffness at zero field of 20.5 GPa. The static permittivity along that normal is 15.0.", "In a film that its substrate holds in the plane, the transverse coefficient e₃₁,f, which is the charge on its faces for a stretch in the plane, is up to 0.69 C/m² in size, with the film's normal along c. With that normal, e₃₁,f is −0.69 C/m² for a stretch along (x, y, z) = (0.00, 1.00, 0.00), against −0.10 for one across that. Of the −0.69, +0.04 comes from the electrons with the atoms held, and −0.73 from the atoms' shifts, to which the vibration at 116 cm⁻¹ (50% As and 45% Ca, by kinetic energy) gives −0.45. The harvesting figure e₃₁,f²/ε is up to 3.4 GPa, with the normal along c, where the film's relative permittivity is 15.6.", "In size, the largest longitudinal d is 14.3 pC/N, along c. The largest voltage coefficient g of a plate with electrodes on its faces, which is d over the free crystal's permittivity, both along its normal, is 98.8 mV m/N, along c. The largest shear coefficient of any cut is 20.1 pC/N in size, with the field along (x, y, z) = (0.00, 0.54, 0.84), and the shear in a plane that contains the field. The hydrostatic coefficient, which is the polarisation that an equal pressure on all sides gives, is 4.9 pC/N in size. For a field along the polar axis, in whichever sense gives the larger result, the least of the three principal strain coefficients is −9.9 pC/N."]}, "run_times": {"this_property": ["r²SCAN+rVV10 finite-difference Γ-point phonons with their ground state (10 atoms, 60 k-points): 50 s on 16 vCPUs (AMD EPYC).", "r²SCAN DFPT permittivity and Born charges with their ground state (10 atoms, 60 k-points, further k-points of its own for the field's response): 27 s on 16 vCPUs (AMD EPYC).", "r²SCAN+rVV10 single point with Berry-phase polarisation, 7 runs (10 atoms, 320 k-points): 16 to 27 s each on 16 vCPUs (AMD EPYC), summing to 2.3 min.", "Together these used 57 vCPU-minutes."]}}